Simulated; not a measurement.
{"material": "amorphous Ho₀.₆Ge₀.₄O₁.₇ on 4H-SiC", "family": "amorphous insulators on GaN and silicon carbide", "design": {"channel": "4H-SiC", "host": "Ho", "guest": "Ge", "share": 0.4, "nitrogen": 0}, "what": "one cell of amorphous Ho₀.₆Ge₀.₄O₁.₇", "formula": "Ho24Ge16O68", "method": "Quenched from the melt with the learned potential PET-MAD, which also gave the vibrations, and relaxed with its cell in r²SCAN (our DFT code). The gap with vibrations is from one snapshot, so its difference from the gap at rest is noisy. A gap is at Γ. It passes over one filled level for every 20 anions, and up to as many empty ones that are spread over fewer than ten atoms. The optical permittivity is from r²SCAN in VASP.", "check_against_measurements": {"summary": "Barriers for holes were compared with 18 photoemission values from three groups, mostly of simple oxides on GaN. A change of insulator within one group's values was 0.63 eV off, against 1.03 eV for predicting no change, but among the metal oxides alone it was hardly better than predicting no change. Barriers for electrons failed the same check (1.6 eV off, no better than no change), and oxynitrides, the interface's own dipole and the other properties are unchecked.", "properties": {"barrier for holes": {"bar": "missed, with an error in a change of 0.63 eV, where 0.5 was allowed and predicting no change gives 1.03", "least_change_taken_as_resolved": "0.65 eV"}}, "failed": {"barrier for electrons": "an error in a change of 1.63 eV, against a bar of 0.50 and 1.60 for predicting no change"}}, "known_limit": "Against 12 measured cases on GaN and SiC, ten of this method's conduction edges were within about 0.8 eV, as often high as low. MgO's was about 3 eV too low, and that of an oxide of Al and Ti 1.5 eV too high. So a change in the barrier for electrons between insulators was no better than predicting none. Where our DFT code holds a lanthanide's 4f shell in the core, it uses pslibrary's PAW files with an added f projector. That projector was set by agreement with VASP, so a repeat in VASP isn't wholly independent.", "caveats": ["The learned potential treated Ho as Y. DFT has Ho with its 4f shell in the core, so the edges leave out any 4f levels.", "By our own rule, a cell is partly crystallised if its cations' strongest Bragg peak is over half a perfect crystal's. Glassy ones have 0.15 to 0.4 of it, and some lie between.", "The hybrid's gaps of these glasses can miss those of real films by about 2 eV either way. Silica's is 9.9 eV against a measured 8.9 (Afanas'ev and Stesmans, 2000), and MgO's barriers on GaN are 2.3 eV for holes and 0.1 for electrons, against a measured 1.2 and 2.8 (Supardan and colleagues, 2019)."], "quench_ps": 13.8, "partly_crystallised": false, "density_g_cm3": 6.535, "optical_permittivity_zz": 3.267, "gap_ev": {"r2scan": 3.879, "hse06": 4.965, "dielectric_dependent_pbe0": 6.251, "dielectric_dependent_pbe0_with_vibrations": 5.651}, "cations": {"Ge": {"anions_around": 4.125, "median_bond_angstrom": 1.757}, "Ho": {"anions_around": 6.583, "median_bond_angstrom": 2.281}}, "largest_force_left_ev_angstrom": 0.037, "structure_from_learned_potential": {"lattice_angstrom": [[11.783, 0.0, 0.0], [0.0, 11.783, 0.0], [0.0, 0.0, 11.783]], "sites_fractional": [["O", 0.0268, 0.5996, 0.4643], ["O", 0.8129, 0.1146, 0.9065], ["Ge", 0.4664, 0.1159, 0.7737], ["O", 0.6, 0.3221, 0.0791], ["O", 0.4261, 0.6786, 0.6577], ["O", 0.9459, 0.7569, 0.2968], ["O", 0.077, 0.2176, 0.4588], ["O", 0.5543, 0.008, 0.8266], ["O", 0.5738, 0.0964, 0.1493], ["Ho", 0.4841, 0.3762, 0.9378], ["O", 0.0308, 0.9831, 0.3309], ["Ho", 0.8776, 0.7971, 0.6881], ["O", 0.8393, 0.3096, 0.0172], ["Ho", 0.2758, 0.5963, 0.9766], ["O", 0.5438, 0.408, 0.7565], ["Ho", 0.029, 0.6711, 0.1341], ["O", 0.3404, 0.114, 0.4445], ["Ho", 0.2092, 0.2541, 0.8737], ["Ho", 0.5641, 0.5996, 0.7521], ["O", 0.1181, 0.9613, 0.063], ["O", 0.9002, 0.5211, 0.301], ["O", 0.166, 0.6839, 0.2762], ["Ho", 0.0849, 0.5506, 0.6409], ["Ho", 0.2848, 0.2914, 0.456], ["Ho", 0.4788, 0.8691, 0.7036], ["Ge", 0.5594, 0.3257, 0.6321], ["O", 0.297, 0.3948, 0.9691], ["O", 0.8094, 0.7742, 0.8712], ["Ho", 0.9813, 0.0367, 0.5007], ["O", 0.4363, 0.8918, 0.519], ["Ho", 0.2056, 0.3673, 0.1493], ["Ho", 0.7714, 0.1503, 0.6616], ["Ho", 0.0779, 0.1462, 0.243], ["Ge", 0.608, 0.3401, 0.2265], ["Ge", 0.0647, 0.8558, 0.9664], ["O", 0.7325, 0.9878, 0.2893], ["O", 0.6971, 0.325, 0.5782], ["O", 0.3095, 0.527, 0.1539], ["O", 0.9594, 0.3843, 0.5967], ["Ge", 0.3153, 0.9759, 0.4848], ["O", 0.2062, 0.4473, 0.3432], ["O", 0.1638, 0.3876, 0.5679], ["Ho", 0.7232, 0.9405, 0.8794], ["Ge", 0.5173, 0.7014, 0.9826], ["O", 0.8042, 0.1122, 0.4727], ["O", 0.9794, 0.8615, 0.5497], ["O", 0.6533, 0.6799, 0.0409], ["Ge", 0.264, 0.5744, 0.2864], ["Ge", 0.283, 0.7004, 0.6931], ["O", 0.56, 0.1053, 0.3958], ["Ge", 0.0637, 0.2637, 0.6129], ["O", 0.4755, 0.3231, 0.2942], ["O", 0.5544, 0.7717, 0.8547], ["Ge", 0.9082, 0.6434, 0.3849], ["O", 0.0241, 0.323, 0.238], ["O", 0.3732, 0.0364, 0.6916], ["O", 0.6525, 0.469, 0.2791], ["O", 0.3909, 0.7325, 0.0443], ["Ho", 0.1873, 0.9913, 0.7358], ["Ho", 0.4404, 0.7903, 0.3541], ["O", 0.9489, 0.8268, 0.0568], ["O", 0.1399, 0.7282, 0.993], ["O", 0.6591, 0.7667, 0.6492], ["O", 0.5655, 0.1811, 0.6789], ["O", 0.9232, 0.6089, 0.6972], ["O", 0.721, 0.2388, 0.2698], ["Ho", 0.8986, 0.9299, 0.2034], ["Ge", 0.8865, 0.2479, 0.8887], ["O", 0.8041, 0.3004, 0.7776], ["O", 0.7269, 0.5547, 0.8411], ["O", 0.1926, 0.6988, 0.5754], ["O", 0.1773, 0.1987, 0.6929], ["O", 0.913, 0.1055, 0.162], ["Ho", 0.1154, 0.8034, 0.429], ["O", 0.2528, 0.2339, 0.277], ["Ge", 0.7, 0.1175, 0.3679], ["Ge", 0.6719, 0.6854, 0.5279], ["O", 0.3839, 0.6086, 0.3657], ["Ge", 0.6244, 0.9609, 0.1792], ["O", 0.9618, 0.1529, 0.6492], ["Ge", 0.2316, 0.0567, 0.0417], ["O", 0.2452, 0.0664, 0.8947], ["O", 0.296, 0.8346, 0.7551], ["O", 0.0461, 0.8893, 0.8243], ["O", 0.4122, 0.2235, 0.8576], ["Ho", 0.9102, 0.4303, 0.1311], ["O", 0.8142, 0.6971, 0.4876], ["O", 0.2239, 0.5936, 0.7801], ["Ho", 0.42, 0.1366, 0.267], ["O", 0.7302, 0.9506, 0.073], ["O", 0.8708, 0.5945, 0.0425], ["O", 0.4533, 0.3654, 0.5344], ["O", 0.7895, 0.9677, 0.7102], ["Ho", 0.0291, 0.4065, 0.4042], ["O", 0.0799, 0.498, 0.0928], ["O", 0.2784, 0.8858, 0.3677], ["Ge", 0.7719, 0.6511, 0.9474], ["O", 0.5847, 0.6865, 0.4124], ["O", 0.6492, 0.545, 0.5798], ["Ho", 0.7528, 0.1578, 0.0881], ["O", 0.3364, 0.0368, 0.1371], ["O", 0.5329, 0.8585, 0.2174], ["O", 0.1677, 0.1945, 0.0638], ["Ho", 0.5312, 0.4968, 0.4118], ["O", 0.027, 0.2811, 0.8694], ["O", 0.4712, 0.5649, 0.9192], ["Ho", 0.8054, 0.4588, 0.684], ["O", 0.1796, 0.9667, 0.5497]]}, "structure_after_r2scan": {"lattice_angstrom": [[11.75, 0.513, 0.007], [0.513, 11.919, 0.362], [0.007, 0.362, 11.296]], "sites_fractional": [["O", 0.0208, 0.6007, 0.4579], ["O", 0.845, 0.126, 0.8993], ["Ge", 0.5003, 0.0941, 0.8102], ["O", 0.6375, 0.353, 0.0708], ["O", 0.4138, 0.6267, 0.6288], ["O", 0.9295, 0.7718, 0.2807], ["O", 0.0842, 0.2255, 0.4671], ["O", 0.6057, 0.9872, 0.8507], ["O", 0.5882, 0.1257, 0.1358], ["Ho", 0.4745, 0.3535, 0.9705], ["O", 0.0273, 0.9874, 0.3526], ["Ho", 0.8393, 0.7818, 0.6555], ["O", 0.883, 0.3146, 0.0021], ["Ho", 0.2441, 0.5699, 0.9702], ["O", 0.5218, 0.3885, 0.7766], ["Ho", 0.0068, 0.6794, 0.1161], ["O", 0.3479, 0.0816, 0.457], ["Ho", 0.2281, 0.2386, 0.8759], ["Ho", 0.5381, 0.5691, 0.7641], ["O", 0.1177, 0.9562, 0.0895], ["O", 0.9076, 0.54, 0.2754], ["O", 0.1392, 0.6806, 0.2588], ["Ho", 0.082, 0.5557, 0.6424], ["Ho", 0.2778, 0.2542, 0.4959], ["Ho", 0.4931, 0.8619, 0.7055], ["Ge", 0.5459, 0.315, 0.6457], ["O", 0.2856, 0.3798, 0.9671], ["O", 0.787, 0.7714, 0.8501], ["Ho", 0.9722, 0.0133, 0.5393], ["O", 0.4206, 0.8601, 0.53], ["Ho", 0.2313, 0.3569, 0.1659], ["Ho", 0.7776, 0.1655, 0.67], ["Ho", 0.0815, 0.1572, 0.2799], ["Ge", 0.5827, 0.3405, 0.2178], ["Ge", 0.0801, 0.8726, 0.9691], ["O", 0.7501, 0.0189, 0.2999], ["O", 0.6787, 0.3322, 0.5843], ["O", 0.3096, 0.5246, 0.1505], ["O", 0.9456, 0.3824, 0.5797], ["Ge", 0.3038, 0.947, 0.4778], ["O", 0.2154, 0.4468, 0.351], ["O", 0.1543, 0.3863, 0.5899], ["Ho", 0.7946, 0.9461, 0.8894], ["Ge", 0.5074, 0.6764, 0.997], ["O", 0.8128, 0.1326, 0.484], ["O", 0.9634, 0.8364, 0.5353], ["O", 0.6522, 0.6574, 0.0382], ["Ge", 0.2516, 0.5764, 0.2795], ["Ge", 0.2839, 0.6937, 0.6759], ["O", 0.5639, 0.1575, 0.3964], ["Ge", 0.0598, 0.2661, 0.6311], ["O", 0.443, 0.3004, 0.1762], ["O", 0.5196, 0.7327, 0.8491], ["Ge", 0.9031, 0.6519, 0.3702], ["O", 0.0436, 0.3354, 0.2386], ["O", 0.4035, 0.0249, 0.7307], ["O", 0.5601, 0.4462, 0.3113], ["O", 0.4217, 0.7416, 0.0977], ["Ho", 0.2172, 0.9914, 0.7389], ["Ho", 0.4224, 0.7973, 0.2759], ["O", 0.9429, 0.8545, 0.0298], ["O", 0.1433, 0.7348, 0.9948], ["O", 0.6503, 0.7903, 0.6107], ["O", 0.5775, 0.1715, 0.6994], ["O", 0.9132, 0.6049, 0.6934], ["O", 0.7207, 0.2614, 0.267], ["Ho", 0.9188, 0.956, 0.2018], ["Ge", 0.9126, 0.2545, 0.8674], ["O", 0.808, 0.3155, 0.7708], ["O", 0.7167, 0.5524, 0.8235], ["O", 0.1824, 0.697, 0.5643], ["O", 0.2021, 0.1844, 0.6818], ["O", 0.9248, 0.1318, 0.1734], ["Ho", 0.1048, 0.8001, 0.4129], ["O", 0.2604, 0.2211, 0.3018], ["Ge", 0.7084, 0.1459, 0.3754], ["Ge", 0.6447, 0.6945, 0.5022], ["O", 0.354, 0.6353, 0.3589], ["Ge", 0.6454, 0.9929, 0.1877], ["O", 0.9705, 0.1535, 0.667], ["Ge", 0.2315, 0.0462, 0.0667], ["O", 0.2474, 0.0539, 0.9136], ["O", 0.3089, 0.8173, 0.7431], ["O", 0.0684, 0.9274, 0.8268], ["O", 0.4276, 0.1968, 0.8916], ["Ho", 0.9337, 0.436, 0.1137], ["O", 0.7938, 0.6781, 0.4724], ["O", 0.2184, 0.5954, 0.7751], ["Ho", 0.4274, 0.1236, 0.2705], ["O", 0.7534, 0.9688, 0.083], ["O", 0.8773, 0.5977, 0.0152], ["O", 0.4305, 0.3531, 0.5491], ["O", 0.827, 0.9723, 0.6953], ["Ho", 0.038, 0.4157, 0.4064], ["O", 0.0925, 0.5085, 0.0729], ["O", 0.2645, 0.8775, 0.3531], ["Ge", 0.7598, 0.6442, 0.9268], ["O", 0.5589, 0.6905, 0.3827], ["O", 0.6297, 0.5611, 0.5801], ["Ho", 0.7688, 0.1899, 0.083], ["O", 0.344, 0.0078, 0.1589], ["O", 0.5431, 0.9249, 0.2619], ["O", 0.1768, 0.1897, 0.0791], ["Ho", 0.4799, 0.5243, 0.4542], ["O", 0.0469, 0.2925, 0.8163], ["O", 0.4501, 0.549, 0.9481], ["Ho", 0.7977, 0.469, 0.661], ["O", 0.1703, 0.9558, 0.556]]}, "run_times": ["r²SCAN and HSE06 on the channel's crystal in our DFT code (8 atoms): 8 s on 16 vCPUs (Intel Xeon).", "melt, quench and vibrations of the glass with PET-MAD, 6 runs (108 atoms): 1,065 to 2,475 s each on 4 vCPUs (AMD EPYC, Intel Xeon).", "r²SCAN relaxation of the glass in our DFT code, 6 runs (108 atoms): 215 to 814 s each on 16 vCPUs (Intel Xeon).", "levels of the glass in our DFT code, once with HSE06 and twice with dielectric-dependent PBE0, 6 runs (108 atoms): 336 to 1,143 s each on 16 vCPUs (AMD EPYC, Intel Xeon).", "melt and quench of the insulator on the channel with PET-MAD, 10 runs (280 atoms): 883 to 1,682 s each on 16 vCPUs (AMD EPYC, Intel Xeon).", "r²SCAN relaxation of the stack in our DFT code, 10 runs (376 atoms): 383 to 910 s each on 16 vCPUs (Intel Xeon)."]}